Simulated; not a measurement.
{"material": "amorphous Ga₀.₇Hf₀.₃O₁.₆₅ on Si₃Ge", "family": "amorphous insulators on silicon, germanium and other cubic channels", "design": {"channel": "Si3Ge", "host": "Ga", "guest": "Hf", "share": 0.3, "nitrogen": 0}, "what": "band alignment of amorphous Ga₀.₇Hf₀.₃O₁.₆₅ and Si₃Ge(001), as the mean of 10 stacks", "method": "A stack is periodic, with two abrupt interfaces on Si₃Ge(001), and has no native oxide, interlayer, hydrogen or fixed charge. The insulator has just enough extra anions to take the electrons of the faces' cut bonds. The channel is an unstrained, ordered cell of eight atoms, and not a random alloy. The insulator was melted and quenched between the faces by the learned potential PET-MAD, with every mass set to 25 u, under restraints that keep the channel whole, its back bonds free of anions, the anions apart and the film unpolarised. Then r²SCAN relaxed it for up to about eight steps at one k-point, with the channel's inner planes held, and lined up the two sides by the potentials at their atoms. The insulator's edges are medians over 6 cells of the glass alone, which PET-MAD quenched and r²SCAN relaxed. They are from PBE0 with 1/ε∞ of exact exchange, in one snapshot of PET-MAD's zero-point and 300 K vibrations. The channel's edges are HSE06's at r²SCAN's lattice, with the valence edge raised as spin–orbit coupling raises r²SCAN's. The code is our DFT code, but for the channel's lattice and spin–orbit shift and the glass's ε∞, which are VASP's. The optical permittivity is from r²SCAN in VASP.", "check_against_measurements": {"summary": "This method failed its check, against internal photoemission from one group on 12 channels and photoemission from seven groups on silicon. Between channels, a change in the insulator's conduction edge over the channel's valence edge was 0.68 eV off (root mean square), where 0.5 was allowed and predicting no change gives 0.70. A change of insulator was 0.69 eV off for electrons, against 0.64, and 0.87 for holes, against 0.92. Without silica, both were about twice as far off as predicting no change. Against internal photoemission, the conduction edges of insulators other than silica lay 0.5 eV too low on silicon, on average, and 0.5 eV too high on germanium. Barriers for holes were 0.7 eV too high on average, and Al₂O₃'s and HfO₂'s on silicon 0.9 to 2.3 eV too high. Nine of the alloy channels weren't compared, SiGe among them. The channel's gap, which the barrier for electrons subtracts, is unchecked, as are the density, the permittivity and the bonds.", "properties": {}}, "caveats": ["The potential feels no long-range field, and it sets where the ions near the interface end up, and so the interface's dipole. Melting eight pairs again in r²SCAN moved their mean barriers by up to 0.7 eV, and the standard errors leave that out.", "A stack has a gap if r²SCAN gives it over 0.3 eV at its one k-point. The others are averaged in, and the mean is unsound if they are the majority.", "By our own rule, a cell is partly crystallised if its cations' strongest Bragg peak is over half a perfect crystal's. Glassy ones have 0.15 to 0.4 of it, and some lie between.", "The hybrid's gaps of these glasses can miss those of real films by about 2 eV either way. Silica's is 9.9 eV against a measured 8.9 (Afanas'ev and Stesmans, 2000)."], "percent_of_stacks_with_a_gap": 50.0, "channel_gap_ev": 0.915, "values": {"electron_barrier_ev": 0.221, "hole_barrier_ev": 4.148, "insulator_gap_ev": 5.284, "density_g_cm3": 6.268, "optical_permittivity": 3.545}, "standard_errors_of_sampling": {"electron_barrier_ev": 0.134, "hole_barrier_ev": 0.144, "insulator_gap_ev": 0.091, "density_g_cm3": 0.099, "optical_permittivity": 0.047}, "standard_deviation_between_stacks_ev": 0.41, "with_the_glass_edges_from": {"r2scan": {"electron_barrier_ev": -0.472, "hole_barrier_ev": 2.905}, "hse06": {"electron_barrier_ev": -0.105, "hole_barrier_ev": 3.668}, "dielectric_dependent_pbe0_at_rest": {"electron_barrier_ev": 0.347, "hole_barrier_ev": 4.269}}, "partly_crystallised_but_counted_with_the_rest": {"stacks": "0 of 10", "cells_of_the_glass": "0 of 6"}, "definitions": "The barrier for holes is the channel's valence edge less the insulator's, and that for electrons is the insulator's conduction edge less the channel's. By our own rule, the glass's valence edge passes over one filled level for every 20 anions, which in oxides usually puts it 0.2 to 0.7 eV under the highest, and with nitrogen can put it further. Its conduction edge passes over up to as many empty levels that are spread over fewer than ten atoms.", "run_times": ["r²SCAN and HSE06 on the channel's crystal in our DFT code (8 atoms): 120 s on 16 vCPUs (Intel Xeon).", "melt, quench and vibrations of the glass with PET-MAD, 6 runs (114 atoms): 2,426 to 3,129 s each on 4 vCPUs (AMD EPYC).", "r²SCAN relaxation of the glass in our DFT code, 6 runs (114 atoms): 169 to 341 s each on 16 vCPUs (AMD EPYC, Intel Xeon).", "levels of the glass in our DFT code, once with HSE06 and twice with dielectric-dependent PBE0, 6 runs (114 atoms): 512 to 925 s each on 16 vCPUs (AMD EPYC, Intel Xeon).", "melt and quench of the insulator on the channel with PET-MAD, 10 runs (234 atoms): 522 to 1,609 s each on 16 vCPUs (AMD EPYC, Intel Xeon).", "r²SCAN relaxation of the stack in our DFT code, 10 runs (234 atoms): 173 to 796 s each on 16 vCPUs (AMD EPYC, Intel Xeon)."]}